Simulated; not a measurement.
{"formula": "Rb3Na2AgF9", "space_group": "C2/m", "property": "relaxed structure and formation energy", "method": {"name": "r²SCAN", "program": "dft", "known_error": "On oxides and halides in our tests, it missed measured formation enthalpies by 0.07 eV per atom and volumes by 1% on average. Its competing phases and elements may have used any of our builds. Put on one zero, their energies agreed within 0.13 meV per atom in nine of ten, but about one magnetic run in fifty ended in another state."}, "notes": ["A learned potential took the relaxation's first steps, and DFT finished it. No distortion of lower symmetry was looked for, except any that an order of spins or orbitals brings, so the crystal may be unstable against one.", "The hull is built from a list of measured and predicted phases of these elements, in the same method. Most of those were relaxed by a learned potential and then loosely by DFT, which in a few left the potential's cell as it was.", "In our tests the cohesive energies of 22 transition metals missed by 0.4 eV per atom on average, and a compound carries its elements' errors in proportion.", "The states at the Fermi level are averaged over about 0.1 eV.", "A label such as Rb1 counts that element's sites, in the structure's order.", "The formation energy is relative to bcc Rb, bcc Na, fcc Ag and F₂ molecules.", "Our list of phases has no other structure of this formula, so none was compared.", "Without a U, r²SCAN can turn an insulating oxide or halide with moments into a metal.", "r²SCAN can give a metal moments that are too large, or that the real one lacks, and can choose the wrong order."], "caution": "Some of these results are doubtful; see the notes after them.", "structure": {"cell": {"a": 10.678, "b": 6.043, "c": 7.542, "beta": 90.8}, "sites": [["Rb", "2a", 0, 0, 0], ["Rb", "4i", 0.3303, 0, 0.7073], ["Na", "4i", 0.3352, 0, 0.1681], ["Ag", "2c", 0, 0, 0.5], ["F", "2b", 0, 0.5, 0], ["F", "4e", 0.25, 0.25, 0], ["F", "4i", 0.1676, 0, 0.3599], ["F", "8j", 0.0685, 0.2305, 0.6575]], "relaxed_in": "r²SCAN", "before_relaxation": {"source": "a calculated one from the Alexandria database", "space_group": "P-3m1", "cell": {"a": 6.227, "c": 7.742}, "sites": [["Rb", "1a", 0, 0, 0], ["Rb", "2d", "1/3", "2/3", 0.2991], ["Na", "2d", "1/3", "2/3", 0.8306], ["Ag", "1b", 0, 0, 0.5], ["F", "3e", 0.5, 0, 0], ["F", "6i", 0.1566, 0.8434, 0.6534]]}}, "values": {"formation_energy_eV_per_atom": -2.359, "energy_above_hull_meV_per_atom": 22, "cohesive_energy_eV_per_atom": 3.37, "band_gap_eV": 0.0, "states_at_fermi_level_per_eV_per_atom": 0.58, "unenhanced_sommerfeld_coefficient_mJ_per_K2_per_mol_of_atoms": 1.36, "density_g_per_cm3": 3.97, "volume_Å3_per_atom": 16.22, "magnetic_order": "ferromagnetic", "kind_of_order_is_decided_in_this_method": false, "net_moment_μB_per_formula_unit": 1.0, "dimensions_of_bonding": 3, "is_polar": false, "nearest_neighbours_Å": {"Ag–F": 1.97, "Na–F": 2.16, "Rb–F": 2.82}, "neighbours": {"Rb1 and Rb2": "12 F at 2.82 to 3.39 Å [RbF₁₂ cuboctahedron]", "Na": "6 F (2 at 2.16, 1 at 2.18 and 3 at 2.32 Å) [NaF₆ octahedron]", "Ag": "6 F (4 at 1.97 and 2 at 2.09 Å) [AgF₆ octahedron]", "F1 and F2": "2 Na at 2.16 to 2.18 Å (180° apart) and 4 Rb at 2.82 to 3.07 Å", "F3 and F4": "1 Ag at 1.97 to 2.09 Å, 1 Na at 2.32 Å and 4 Rb at 3.03 to 3.39 Å"}, "shortest_distances_of_other_pairs_Å": {"Rb–Na": 3.48, "Rb–Ag": 3.77}, "lowest_mixture_of_other_formulas": [{"formula": "Rb2AgF6", "space_group": "C2/m", "share_of_atoms": 0.6, "formation_energy_eV_per_atom": -2.02, "structure_is_from": "OQMD"}, {"formula": "NaF", "space_group": "Fm-3m", "share_of_atoms": 0.267, "formation_energy_eV_per_atom": -2.951, "structure_is_from": "the Materials Project"}, {"formula": "RbF", "space_group": "Fm-3m", "share_of_atoms": 0.133, "formation_energy_eV_per_atom": -2.87, "structure_is_from": "the Materials Project"}], "energy_above_that_mixture_meV_per_atom": 22}, "notes_on_the_results": {"notes": ["The crystal's relaxation began in space group P-3m1 with 15 atoms in the primitive cell, and didn't keep that symmetry.", "Through its 6 F, Na shares corners with 3 Na (Na–F–Na 180°) and 3 Ag. Through its 6 F, Ag shares corners with 6 Na. That count leaves out Rb.", "The magnetic order is undecided, since the lowest states are too close to rank with confidence.", "Its Fermi level lies about 0.1 eV below a gap of about 0.5 eV, with 1 hole between them for every 15 atoms."]}, "run_times": {"relaxation_and_ground_state": ["The learned potential PET-MAD, first guess at the structure, which DFT may not use (15 atoms): 18 s on 4 vCPUs (AMD EPYC).", "r²SCAN single point, 4 runs (15 atoms): from 8 s (36 k-points, spin-polarised) to 32 s (144 k-points, spin-polarised, light settings) on 4 vCPUs, summing to 73 s.", "r²SCAN single point, 12 runs (spin-polarised): from 8 s (15 atoms, 100 k-points, light settings) to 81 s (30 atoms, 256 k-points) on 16 vCPUs, summing to 5.6 min.", "r²SCAN relaxation, 5 runs (spin-polarised): from 17 s (15 atoms, 144 k-points, 7 steps) to 1.9 min (30 atoms, 72 k-points, 12 steps) on 16 vCPUs, summing to 4.4 min.", "r²SCAN single point with band energies, 2 runs (15 atoms, 384 k-points, spin-polarised): 39 s (bands at 45 k-points) and 74 s (bands at 268 k-points) on 16 vCPUs (Intel Xeon).", "Together these used 3.3 vCPU-hours."]}}